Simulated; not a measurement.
{"formula": "CdMoTeO6", "space_group": "P-42_1m", "property": "each d shell's own U and V, and the gap and moments with them", "method": {"name": "linear response for U and V in r²SCAN, starting from the crystal as relaxed in r²SCAN+rVV10", "program": "dft", "settings": {"element": "Mo"}, "run_in": "r²SCAN+U+V", "as_run": ["The DFT code calculated U and V by linear response in r²SCAN, without spin and with no atom moved, and repeated that until they were self-consistent."], "by_quantity": ["band gap: r²SCAN with its own U and V"], "in_general": "U, the repulsion within a d shell, and V, that with the ligands' p shells, come from their occupations' response to shifted levels, self-consistently in r²SCAN, on the ground state's structure and magnetic order. A U belongs to its functional and orbitals, here the 2+ ions'. Gaps missed measured ones by 0.4 eV on average in chlorides, bromides and chalcogenides, and 1 in oxides. MnF₂'s is over 3 eV too narrow. The DFT code calculates the states, their responses and each U and V. Our own scripts take means, gaps and orbitals' shares from its outputs, and the middle of any V that it gives only as a range.", "caveats": ["U and V are calculated, but the orbitals on which they act were chosen here partly for giving gaps nearer to some measured ones, perhaps including this crystal's."]}, "notes": ["The DFT code calculated U and V by linear response in r²SCAN, without spin and with no atom moved, and repeated that until they were self-consistent."], "structure": {"cell": {"a": 5.261, "c": 8.991}, "sites": [["Cd", "2a", 0, 0, 0], ["Mo", "2c", 0, 0.5, 0.3155], ["Te", "2c", 0, 0.5, 0.7383], ["O", "4e", 0.1821, 0.6821, 0.4321], ["O", "4e", 0.2823, 0.7823, 0.7869], ["O", "4e", 0.306, 0.806, 0.1258]], "relaxed_in": "r²SCAN+rVV10", "starting_structure": "a measured one from the Crystallography Open Database"}, "values": {"mean_U_by_linear_response_in_r²SCAN_in_eV": 4.19, "mean_V_to_the_ligands_by_linear_response_in_r²SCAN_in_eV": 1.25, "band_gap_by_r²SCAN+U+V_in_eV": 3.98, "band_gap_by_r²SCAN+U_with_its_own_U_and_no_V_in_eV": 3.59, "largest_moment_of_an_atom_by_r²SCAN+U+V_in_μB": 0}, "notes_on_the_results": {"notes": ["U: Mo 4.19 eV. V: Mo–O 1.16 eV at 1.71 Å and 1.35 eV at 1.86 Å.", "Raising the d levels of one Mo atom drives electrons out of its shell at 0.434 per eV with the potential held, and at 0.158 once the other electrons have responded. U is roughly the difference of those two rates' reciprocals.", "Occupations of the natural d orbitals, out of 1: Mo, 3.80 electrons, 0.42, 0.40, 0.36 × 3 of each spin.", "Band gap: U and V give 3.98 eV, the same U alone gives 3.59 eV, and plain r²SCAN gives 3.47 eV.", "Within 0.3 eV of the k-mesh's band edges, the valence band is 76% O p and 8% Te p, and the conduction band 42% Mo d, 26% Te p and 23% O p. Here d is counted on the 2+ ions' orbitals."]}, "run_times": {"this_calculation": ["r²SCAN+U+V self-consistent Hubbard parameters by DFPT with ground states and bands (18 atoms, 8 k-points, 8-point q-mesh): 6.4 min on 16 vCPUs (AMD EPYC)."]}}